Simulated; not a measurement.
{"formula": "Mn3Cr2Te8", "space_group": "P-3m1", "property": "electric field gradients and quadrupole couplings", "method": {"name": "r²SCAN+rVV10", "program": "dft", "known_error": "In our tests on 74 crystals, none a known magnet or with a U, 83 quadrupole couplings lay typically 10% from the measured ones, but small ones can be far off, and in four salts with nearly degenerate d orbitals Fe's Mössbauer splittings were mostly 1.6 to 3 times too large."}, "notes": ["The gradients are for atoms at rest. Vzz is the tensor's principal value of largest size. A coupling is the size of eQVzz/h, for the isotope's tabulated quadrupole moment Q (Stone, IAEA, INDC(NDS)-0833, 2021). A site's number counts its element's sites in the structure's order.", "Spin–orbit coupling is left out, which can move the gradients at and beside Te. In our tests it moved some heavy elements' by next to nothing, and Bi's in Bi₂Se₃ by over half.", "The gradients are those of the magnetic state, whose order, uneven filling of the orbitals or slight distortion can give a site a gradient or an asymmetry that the structure's symmetry forbids. Where it makes a site's atoms differ, the largest is given. An NQR line leaves out the hyperfine field of that order, which would split it.", "The remaining notes are on the crystal's structure and ground state.", "r²SCAN+rVV10 can give a metal moments that are too large, or that the real one lacks, and can choose the wrong order."], "structure": {"cell": {"a": 7.948, "c": 6.199}, "sites": [["Mn", "3e", 0.5, 0, 0], ["Cr", "1a", 0, 0, 0], ["Cr", "1b", 0, 0, 0.5], ["Te", "2d", "1/3", "2/3", 0.2356], ["Te", "6i", 0.1654, 0.8346, 0.7499]], "relaxed_in": "r²SCAN+rVV10", "starting_structure": "a calculated one, made by putting other elements into a structure from the Materials Project or the Crystallography Open Database and relaxing it with the learned potential PET-OMat"}, "values": {"sites": {"Mn": {"Vzz_1e21_V_per_m2": -1.94, "asymmetry": 0.19, "Vzz_axis": "towards a neighbouring Te", "isotope": "55Mn", "quadrupole_coupling_size_MHz": 15.5, "highest_NQR_line_MHz": 4.61}, "Cr1": {"Vzz_1e21_V_per_m2": 0.06, "asymmetry": 0.0, "isotope": "53Cr", "quadrupole_coupling_size_MHz": 0.223, "highest_NQR_line_MHz": 0.112}, "Cr2": {"Vzz_1e21_V_per_m2": -0.91, "asymmetry": 0.0, "isotope": "53Cr", "quadrupole_coupling_size_MHz": 3.31, "highest_NQR_line_MHz": 1.66}, "Te1": {"Vzz_1e21_V_per_m2": -3.97, "asymmetry": 0.0}, "Te2": {"Vzz_1e21_V_per_m2": 10.5, "asymmetry": 0.52}}}, "ground_state": {"method": "r²SCAN+rVV10", "program": "dft", "energy_above_hull_meV_per_atom": 10, "magnetic_order": "ferromagnetic"}, "notes_on_the_results": {"notes": ["By Löwdin's projections, Mn's d orbitals hold 5.45 electrons, and dxy + dx²−y² − (dxz + dyz)/2 − dz² is −0.01, with z along the axis of Vzz. These counts move charge from anions to cations, so they compare only between sites with like neighbours, and to about 0.03 electron. A positive imbalance makes Vzz more positive, but uneven p orbitals, which aren't counted, often outweigh it.", "At Cr1, Cr2, Te1 and Te2, a coarser mesh of k-points may change the gradient by up to a quarter, or by 0.04 × 10²¹ V/m² where it is small."]}, "run_times": {"this_property": ["r²SCAN+rVV10 single point with electric field gradients, 2 runs (13 atoms, spin-polarised): 58 s (384 k-points) and 69 s (704 k-points) on 16 vCPUs (AMD EPYC).", "r²SCAN+rVV10 single point (13 atoms, 384 k-points, spin-polarised): 61 s on 16 vCPUs (AMD EPYC).", "Together these used 50 vCPU-minutes."]}}